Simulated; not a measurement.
{"step": "NH3* → NH2* + H*", "face": "Rh(111)", "about": "Part of a network of reactions for the thermal atomic layer deposition of Rh on itself. The slab was cut from the crystal at rev-vdW-DF2's lattice (a = 3.811 Å), and is 6.6 Å thick, with its lowest 50% of atoms held. In rev-vdW-DF2's tests of this slab with Cl, CO and an adatom, a finer k-mesh than the energies' moved an energy of adsorption by up to 0.01 eV (0.6%), a wider cell (where the site was the same) by 0.04 eV (2.1%), and more held layers by 0.06 eV (3.0%), where the percentages are of those energies' mean size. The clean slab has no moment in rev-vdW-DF2, but r²SCAN+rVV10 has a magnetic state that is 3 meV an atom lower, which isn't used.", "method": "Plane-wave PAW DFT in our DFT code. rev-vdW-DF2 made the structures and vibrations, from starts that learned potentials proposed, and r²SCAN+rVV10, optB88-vdW and RPBE are single points on those structures. optB88-vdW is close kin to rev-vdW-DF2, so their agreement shows little, and RPBE has no dispersion, so it binds large fragments too weakly. A star marks what is adsorbed. Each fragment is alone in its cell on a clean face, where a film that grows is crowded and rough. Energies are electronic, with no zero-point energy unless they say so. The slab is Rh64, with its lowest 32 atoms held, in a cell of 1.01 nm² by 22.5 Å, with a dipole correction. Its k-mesh is 2×2 shifted for structures and 3×3 shifted for energies, which are extrapolated from a Gaussian smearing of 0.2 eV. Each energy had a search for lower electronic states. rev-vdW-DF2's also tested for a magnet, and the other methods have spin only where it found one. Wavenumbers are with the slab held still, so by the reduced mass the stretch of a bond to one of its atoms is too low, by up to about half where that atom is much the lighter. Reactants and products are each at their lowest found, and apart, from runs that aren't among those timed here. Free molecules and solids were relaxed in rev-vdW-DF2 too, in cells and meshes of their own, and each method has one cutoff for them and the slab. Atoms count as bonded within 1.22 times the sum of their covalent radii plus 0.1 Å, and hollows of different stacking aren't told apart.", "search": "The learned potential PET-MAD began 18 scans and 40 guesses with the bonds half made, and refined the lowest, which it also tried at 24 other places. Another learned potential climbed from 32 copies of the lowest tops. DFT tried 4 of the lowest paths, and a lower one may exist. Moves between sites and conformers are taken to be faster than the step. One calculator jumped between all these structures, which is the likely cause of any warning on its trajectory's energy.", "known_errors": ["Against 15 barriers of small molecules on Ru, Rh, Ir and NiAl, derived from measurements (three are those of functionals that match molecular beams, one of them RPBE), the mean absolute error was 0.41 eV (46% of the mean size) in rev-vdW-DF2, 0.50 (55%) in r²SCAN+rVV10, 0.35 (39%) in optB88-vdW and 0.16 (18%) in RPBE. On average rev-vdW-DF2 put the 7 from the gas 0.56 eV (77%) too low, the 5 splittings on the surface 0.29 eV (31%) too low and the 3 recombinations 0.28 eV (22%) too high. In rev-vdW-DF2, 29 differences between them of over 0.2 eV (0.87 on average) were 58% off, and 86% had the right sign. So rev-vdW-DF2 missed our pass mark (0.2 eV and 25%, with differences under 50% off and 85% right in sign). RPBE met it. Trends between faces are barely tested. No measured case had a halogen, a precursor or a large ligand, or was on Mo or a silicide.", "A random 162 steps were searched again on PET-MAD alone, about three times as hard and from another seed. In rev-vdW-DF2 its top was over 0.1 eV lower (about 14% of a typical barrier) in 24, and that much higher in 11. Only 10 of the lower ones were converged saddles that lead to the products, and those were at most 0.5 eV lower.", "As a test of the program alone, VASP made r²SCAN+rVV10 single points on the same structures for 1099 steps of smaller fragments without spin. Its barriers differed from our DFT code's by a mean 0.004 eV (0.6% of their mean size), and by at most 0.03."], "outcome": "The top is a saddle that was converged on DFT's forces, with a negative curvature along its mode. DFT relaxations from its two sides gave the structures before and after it. Those could stop at 0.05 eV/Å, so either may be a shelf and no true minimum.", "top_above_the_reactants_eV": {"rev-vdW-DF2": 1.37, "r²SCAN+rVV10": 1.38, "optB88-vdW": 1.42, "RPBE": 1.52, "range": "0.15 eV, 11% of their mean size (0.05 eV without RPBE)"}, "top_above_the_free_molecule_eV": {"rev-vdW-DF2": 0.23, "r²SCAN+rVV10": 0.12, "optB88-vdW": 0.29, "RPBE": 0.93, "range": "0.81 eV, 206% of their mean size (0.17 eV without RPBE)", "signs": "agree"}, "reaction_energy_eV": {"rev-vdW-DF2": 0.13, "r²SCAN+rVV10": 0.05, "optB88-vdW": 0.19, "RPBE": 0.29, "range": "0.24 eV, 145% of their mean size (0.14 eV without RPBE)", "signs": "agree"}, "rates": {"about": "By transition-state theory, at kT/h over the highest in free energy of the top and the two sides, with no tunnelling, diffusion or count of equivalent paths. Where two fragments meet, a constant is per site, and is to be multiplied by both coverages. The adsorbate's atoms vibrate harmonically on a rigid slab, with imaginary modes and those under 50 cm⁻¹ raised to that, which understates the entropy of what is loosely bound.", "°C": [200, 300, 400], "forward": {"rev-vdW-DF2_zero_point_change_to_the_top_eV": -0.17, "rev-vdW-DF2_prefactor_over_the_top_at_300_°C_per_s": "1.2e+12", "log10_rate_constant_per_s": {"rev-vdW-DF2": [-0.7, 1.6, 3.2], "r²SCAN+rVV10": [-0.8, 1.5, 3.1], "optB88-vdW": [-1.3, 1.1, 2.7], "RPBE": [-2.3, 0.2, 2.0], "range": [1.6, 1.4, 1.2], "range_without_RPBE": [0.6, 0.5, 0.5]}}, "backward": {"rev-vdW-DF2_zero_point_change_to_the_top_eV": -0.02, "rev-vdW-DF2_prefactor_over_the_top_at_300_°C_per_s": "1.9e+13", "log10_rate_constant_per_s": {"rev-vdW-DF2": [0.2, 2.6, 4.2], "r²SCAN+rVV10": [-0.7, 1.8, 3.5], "optB88-vdW": [0.2, 2.6, 4.2], "RPBE": [0.3, 2.7, 4.3], "range": [1.0, 0.9, 0.8], "range_without_RPBE": [0.9, 0.8, 0.7]}}, "from_the_gas": {"about": "Of an ideal gas that is trapped at every collision, and then either leaves or takes this step, on 15 sites a nm².", "collisions_per_site_and_s_at_10_Pa": [20000.0, 18000.0, 16000.0], "log10_chance_per_collision": {"rev-vdW-DF2": [-5.0, -4.6, -4.3], "r²SCAN+rVV10": [-3.8, -3.6, -3.5], "optB88-vdW": [-5.6, -5.1, -4.8], "RPBE": [-12.4, -10.7, -9.5], "range": [8.6, 7.1, 6.0], "range_without_RPBE": [1.8, 1.5, 1.3]}}}, "in_rev-vdW-DF2": {"apart": {"NH3*": "N to 1 Rh", "H*": "H to 3 Rh", "NH2*": "N to 2 Rh"}, "along_the_path": {"before": {"eV_against_the_top_on_the_structures_mesh": -1.34, "parting_N1–H4_Å": 1.02, "bonded": "N to 1 Rh"}, "top": {"eV_against_the_top_on_the_structures_mesh": 0.0, "parting_N1–H4_Å": 1.43, "bonded": "N to 2 Rh; H to 1 Rh"}, "after": {"eV_against_the_top_on_the_structures_mesh": -1.22, "parting_N1–H4_Å": 3.01, "bonded": "N to 2 Rh; H to 3 Rh"}}, "at_the_top": {"bonds_to_the_slab_Å": {"N1–Rh(s)": [2.15, 2.16], "H4–Rh(s)": [1.65]}, "own_bonds_Å": {"N1–H2": 1.03, "N1–H3": 1.03}, "bader_charge_e": -0.01, "bader_charges_e": {"N1": -0.94, "H2": 0.39, "H3": 0.39, "H4": 0.15}, "work_function_eV": {"clean": 5.43, "with_it": 4.71}, "d_band_centre_of_the_bonded_atoms_when_clean_eV": -1.77, "largest_move_of_a_slab_atom_Å": 0.14, "wavenumbers_cm-1": "1145i 166 235 263 437 600 912 973 1470 1760 3313 3409", "structure_Å": "N1 0.00 0.00 1.79; H2 -0.14 0.84 2.37; H3 -0.13 -0.84 2.37; H4 1.43 0.01 1.79; Rh(s) -1.33 0.04 0.09; Rh(s) 1.37 0.05 0.14"}}, "notes": ["No barrier was sought between the gas and its adsorbed state."], "run_times": ["a search for a fragment's poses with the learned potential PET-MAD (68 atoms): 59 s on 16 vCPUs (AMD EPYC).", "a search for a step's saddles with the learned potential PET-MAD (68 atoms): 921 s on 16 vCPUs (AMD EPYC).", "rev-vdW-DF2 search for a saddle and its ends in our DFT code, with the learned potential PET-MAD choosing the steps, 2 runs (68 atoms): 315 to 539 s each on 16 vCPUs (AMD EPYC).", "rev-vdW-DF2 relaxation of a slab in our DFT code (64 atoms): 27 s on 16 vCPUs (AMD EPYC).", "rev-vdW-DF2 single point on a slab in our DFT code, with a search for lower electronic states, 3 runs (64 to 68 atoms): 21 to 254 s each on 16 vCPUs (AMD EPYC).", "r²SCAN+rVV10 single point on a slab in our DFT code, with a search for lower electronic states, 2 runs (64 to 68 atoms): 103 to 110 s each on 16 vCPUs (AMD EPYC).", "optB88-vdW single point on a slab in our DFT code, with a search for lower electronic states, 2 runs (64 to 68 atoms): 40 to 43 s each on 16 vCPUs (AMD EPYC).", "RPBE single point on a slab in our DFT code, with a search for lower electronic states, 2 runs (64 to 68 atoms): 26 to 29 s each on 16 vCPUs (AMD EPYC).", "searches for saddles and their ends with a learned potential, and not DFT (68 atoms): 10 s on one shared H100.", "rev-vdW-DF2 force constants of an adsorbate by finite differences in our DFT code (68 atoms): 255 s on 16 vCPUs (AMD EPYC)."]}